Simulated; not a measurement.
{"formula": "BiCuF6", "space_group": "Fm-3m", "property": "relaxed structure and formation energy", "method": {"name": "r²SCAN", "program": "dft", "known_error": "On oxides and halides in our tests, it missed measured formation enthalpies by 0.07 eV per atom and volumes by 1% on average. Its competing phases and elements may have used any of our builds. Put on one zero, their energies agreed within 0.13 meV per atom in nine of ten, but about one magnetic run in fifty ended in another state."}, "notes": ["A learned potential took the relaxation's first steps, and DFT finished it. No distortion of lower symmetry was looked for, except any that an order of spins or orbitals brings, so the crystal may be unstable against one.", "The values with spin–orbit coupling rest on a further run, with no atom moved and the spins started along c. All the others leave it out. In our tests on four compounds of Pb, formation energies lay 0.12 eV per atom below measured enthalpies on average without the coupling, and 0.03 below with it.", "The hull is built from a list of measured and predicted phases of these elements, in the same method. Most of those were relaxed by a learned potential and then loosely by DFT, which in a few left the potential's cell as it was.", "In our tests the cohesive energies of 22 transition metals missed by 0.4 eV per atom on average, and a compound carries its elements' errors in proportion.", "Without spin–orbit coupling, which lowers free atoms of Tl, Pb, Bi and Po, the cohesive energy is too high.", "The formation energy is relative to rhombohedral Bi, fcc Cu and F₂ molecules.", "Our list of phases has no other structure of this formula, so none was compared.", "Its gap is called direct or indirect in the zone of the magnetic cell, which is twice as large as the crystal's primitive cell and folds its bands.", "r²SCAN can choose the wrong magnetic order, or give one to a crystal that really has none."], "caution": "Some of these results are doubtful; see the notes after them.", "structure": {"cell": {"a": 8.218}, "sites": [["Bi", "4a", 0, 0, 0], ["Cu", "4b", 0.5, 0.5, 0.5], ["F", "24e", 0.2689, 0, 0]], "relaxed_in": "r²SCAN", "before_relaxation": {"source": "a calculated one from the Open Quantum Materials Database", "space_group": "Fm-3m", "cell": {"a": 8.085}, "sites": [["Bi", "4a", 0, 0, 0], ["Cu", "4b", 0.5, 0.5, 0.5], ["F", "24e", 0.2623, 0, 0]]}}, "values": {"formation_energy_eV_per_atom": -2.093, "energy_above_hull_meV_per_atom": 44, "cohesive_energy_eV_per_atom": 3.52, "band_gap_eV": 0.6, "gap_is_direct": false, "least_direct_gap_eV": 0.61, "density_g_per_cm3": 4.63, "volume_Å3_per_atom": 17.34, "magnetic_order": "antiferromagnetic", "kind_of_order_is_decided_in_this_method": true, "net_moment_μB_per_formula_unit": 0.0, "formation_energy_with_spin_orbit_eV_per_atom": -2.017, "band_gap_with_spin_orbit_eV": 0.52, "dimensions_of_bonding": 3, "is_polar": false, "nearest_neighbours_Å": {"Cu–F": 1.9, "Bi–F": 2.21}, "neighbours": {"Bi": "6 F at 2.21 Å [BiF₆ octahedron]", "Cu": "6 F at 1.90 Å [CuF₆ octahedron]", "F": "1 Cu at 1.90 Å and 1 Bi at 2.21 Å (Cu–F–Bi 180°)"}, "lowest_mixture_of_other_formulas": [{"formula": "BiF3", "space_group": "Pnma", "share_of_atoms": 0.5, "formation_energy_eV_per_atom": -2.612, "structure_is_from": "the Materials Project"}, {"formula": "CuF3", "space_group": "R-3c", "share_of_atoms": 0.5, "formation_energy_eV_per_atom": -1.662, "structure_is_from": "our own calculations"}], "energy_above_that_mixture_meV_per_atom": 44}, "notes_on_the_results": {"notes": ["Through its 6 F, Bi shares corners with 6 Cu. Through its 6 F, Cu shares corners with 6 Bi.", "The relaxed crystal is itself among the listed phases, one from OQMD.", "In its magnetic order, a distortion strains the crystal by up to 0.3%, which is averaged out in the structure that is given.", "Spin–orbit coupling changes the gap by at most a third, and on average narrows the direct gaps by under a third of the least one, so the bands are taken not to be inverted by it.", "Without a U, the gap in r²SCAN of a compound with moments on an open d shell can be several times too narrow."]}, "run_times": {"relaxation_and_ground_state": ["The learned potential PET-MAD, first guess at the structure, which DFT may not use (8 atoms): 10 s on 4 vCPUs (Intel Xeon).", "r²SCAN single point, 9 runs: from 6 s (8 atoms, 6×6×6 k-mesh, light settings) to 15 s (16 atoms, 108 k-points, spin-polarised, light settings) on 4 vCPUs (AMD EPYC), summing to 99 s.", "r²SCAN single point (16 atoms, 196 k-points, spin-polarised): 7 s on 16 vCPUs (AMD EPYC).", "r²SCAN relaxation, 2 runs (spin-polarised): 8 s (8 atoms, 7×7×7 k-mesh, 7 steps) and 8 s (16 atoms, 64 k-points, 5 steps) on 16 vCPUs (AMD EPYC).", "r²SCAN single point with band energies, 2 runs (16 atoms, 196 k-points, spin-polarised): 10 s (bands at 27 k-points) and 17 s (bands at 69 k-points) on 16 vCPUs (AMD EPYC).", "r²SCAN single point with band energies (16 atoms, 49 k-points, bands at 10 k-points, spin-polarised): 14 s on 4 vCPUs (AMD EPYC).", "r²SCAN+SOC single point with band energies, 2 runs (16 atoms, 49 k-points): 78 s (bands at 10 k-points) and 8.5 min (with a search for the band edges over many further k-points) on 16 vCPUs (AMD EPYC).", "Together these used 3.0 vCPU-hours."]}}